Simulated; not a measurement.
{"step": "Ni(dmap)* + O* → Ni(CH3N(CH2)CH2CH(CH3)O)* + OH*", "abbreviations": {"dmap": "1-dimethylamino-2-propoxide, C5H12NO"}, "face": "Ni(111)", "about": "Part of a network of reactions for the thermal atomic layer deposition of Ni on itself. The slab was cut from the crystal at rev-vdW-DF2's lattice (a = 3.497 Å), and is 6.1 Å thick, with its lowest 50% of atoms held. It's a magnet in rev-vdW-DF2, with up to 0.7 μB on an atom, and the learned potentials that proposed its structures take no spin. In rev-vdW-DF2's tests of this slab with Cl, CO and an adatom, a finer k-mesh than the energies' moved an energy of adsorption by up to 0.01 eV (0.8%), a wider cell (where the site was the same) by 0.007 eV (0.4%), and more held layers by 0.01 eV (0.6%), where the percentages are of those energies' mean size. r²SCAN+rVV10 makes the clean slab a stronger magnet than rev-vdW-DF2 does (0.81 μB an atom against 0.65), and can stand apart on it: counted from CH₄ and H₂, it puts a C atom 0.48 eV higher, against at most 0.13 on the pure metals without spin.", "method": "Plane-wave PAW DFT in our DFT code. rev-vdW-DF2 made the structures and vibrations, from starts that learned potentials proposed, and r²SCAN+rVV10, optB88-vdW and RPBE are single points on those structures. optB88-vdW is close kin to rev-vdW-DF2, so their agreement shows little, and RPBE has no dispersion, so it binds large fragments too weakly. A star marks what is adsorbed. Each fragment is alone in its cell on a clean face, where a film that grows is crowded and rough. Energies are electronic, with no zero-point energy unless they say so. The slab is Ni64, with its lowest 32 atoms held, in a cell of 0.85 nm² by 25 Å, with a dipole correction. Its k-mesh is 2×2 shifted for structures and 3×3 shifted for energies, which are extrapolated from a Gaussian smearing of 0.2 eV. Each energy had a search for lower electronic states. rev-vdW-DF2's also tested for a magnet, and the other methods have spin only where it found one. Wavenumbers are with the slab held still, so by the reduced mass the stretch of a bond to one of its atoms is too low, by up to about half where that atom is much the lighter. Reactants and products are each at their lowest found, and apart, from runs that aren't among those timed here. Atoms count as bonded within 1.22 times the sum of their covalent radii plus 0.1 Å, and hollows of different stacking aren't told apart.", "search": "The learned potential PET-MAD began 18 scans and 40 guesses with the bonds half made, and refined the lowest, which it also tried at 24 other places. Another learned potential climbed from 32 copies of the lowest tops. DFT tried 4 of the lowest paths, and a lower one may exist. Moves between sites and conformers are taken to be faster than the step. One calculator jumped between all these structures, which is the likely cause of any warning on its trajectory's energy.", "known_errors": ["Against 15 barriers of small molecules on Ru, Rh, Ir and NiAl, derived from measurements (three are those of functionals that match molecular beams, one of them RPBE), the mean absolute error was 0.41 eV (46% of the mean size) in rev-vdW-DF2, 0.50 (55%) in r²SCAN+rVV10, 0.35 (39%) in optB88-vdW and 0.16 (18%) in RPBE. On average rev-vdW-DF2 put the 7 from the gas 0.56 eV (77%) too low, the 5 splittings on the surface 0.29 eV (31%) too low and the 3 recombinations 0.28 eV (22%) too high. In rev-vdW-DF2, 29 differences between them of over 0.2 eV (0.87 on average) were 58% off, and 86% had the right sign. So rev-vdW-DF2 missed our pass mark (0.2 eV and 25%, with differences under 50% off and 85% right in sign). RPBE met it. Trends between faces are barely tested. No measured case had a halogen, a precursor or a large ligand, or was on Mo or a silicide.", "In all 26 whole reactions that were checked against tabulated enthalpies (of metal halides, carbonyls and RuO₄), all four methods put the way from the gaseous precursor to the film too far uphill, by a mean 1.6 to 1.9 eV a molecule (47% to 57% of the mean size). Their spread doesn't show this error, and how it's shared among the steps is unknown.", "A random 162 steps were searched again on PET-MAD alone, about three times as hard and from another seed. In rev-vdW-DF2 its top was over 0.1 eV lower (about 14% of a typical barrier) in 24, and that much higher in 11. Only 10 of the lower ones were converged saddles that lead to the products, and those were at most 0.5 eV lower.", "As a test of the program alone, VASP made r²SCAN+rVV10 single points on the same structures for 1099 steps of smaller fragments without spin. Its barriers differed from our DFT code's by a mean 0.004 eV (0.6% of their mean size), and by at most 0.03."], "outcome": "The top is a saddle that was converged on DFT's forces, with a negative curvature along its mode. DFT relaxations from its two sides gave the structures before and after it. Those could stop at 0.05 eV/Å, so either may be a shelf and no true minimum.", "top_above_the_reactants_eV": {"rev-vdW-DF2": 1.51, "r²SCAN+rVV10": 1.48, "optB88-vdW": 1.59, "RPBE": 1.65, "range": "0.17 eV, 11% of their mean size (0.11 eV without RPBE)"}, "reaction_energy_eV": {"rev-vdW-DF2": 0.24, "r²SCAN+rVV10": 0.1, "optB88-vdW": 0.3, "RPBE": 0.63, "range": "0.53 eV, 167% of their mean size (0.20 eV without RPBE)", "signs": "agree"}, "rates": {"about": "By transition-state theory, at kT/h over the highest in free energy of the top and the two sides, with no tunnelling, diffusion or count of equivalent paths. Where two fragments meet, a constant is per site, and is to be multiplied by both coverages. The adsorbate's atoms vibrate harmonically on a rigid slab, with imaginary modes and those under 50 cm⁻¹ raised to that, which understates the entropy of what is loosely bound.", "°C": [200, 300, 400], "forward": {"rev-vdW-DF2_zero_point_change_to_the_top_eV": -0.21, "rev-vdW-DF2_prefactor_over_the_top_at_300_°C_per_s": "8.5e+12", "log10_rate_constant_per_s": {"rev-vdW-DF2": [-1.1, 1.4, 3.2], "r²SCAN+rVV10": [-0.8, 1.7, 3.4], "optB88-vdW": [-1.9, 0.7, 2.6], "RPBE": [-2.5, 0.2, 2.2], "range": [1.7, 1.5, 1.2], "range_without_RPBE": [1.1, 1.0, 0.8]}}, "backward": {"rev-vdW-DF2_zero_point_change_to_the_top_eV": -0.16, "rev-vdW-DF2_prefactor_over_the_top_at_300_°C_per_s": "1.3e+13", "log10_rate_constant_per_s": {"rev-vdW-DF2": [1.2, 3.3, 4.8], "r²SCAN+rVV10": [0.0, 2.3, 4.0], "optB88-vdW": [1.0, 3.2, 4.7], "RPBE": [3.9, 5.5, 6.7], "range": [3.9, 3.2, 2.7], "range_without_RPBE": [1.2, 1.0, 0.8]}}}, "in_rev-vdW-DF2": {"apart": {"Ni(dmap)*": "Ni to 3 Ni; O to 1 Ni", "O*": "O to 3 Ni", "Ni(CH3N(CH2)CH2CH(CH3)O)*": "Ni to 3 Ni; O to 3 Ni", "OH*": "O to 3 Ni"}, "along_the_path": {"before": {"eV_against_the_top_on_the_structures_mesh": -1.53, "parting_C13–H16_Å": 1.1, "forming_H16–O21_Å": 2.45, "bonded": "Ni to 4 Ni; O to 1 Ni; O to 3 Ni"}, "top": {"eV_against_the_top_on_the_structures_mesh": 0.0, "parting_C13–H16_Å": 1.49, "forming_H16–O21_Å": 1.18, "bonded": "Ni to 3 Ni; O to 1 Ni; O to 3 Ni"}, "after": {"eV_against_the_top_on_the_structures_mesh": -0.53, "parting_C13–H16_Å": 2.31, "forming_H16–O21_Å": 0.98, "bonded": "Ni to 3 Ni; O to 1 Ni; O to 2 Ni"}}, "at_the_top": {"bonds_to_the_slab_Å": {"Ni1–Ni(s)": [2.28, 2.4, 2.51], "O8–Ni(s)": [1.95], "O21–Ni(s)": [1.9, 1.93, 1.94]}, "own_bonds_Å": {"C2–C6": 1.52, "Ni1–O8": 1.95, "C6–O8": 1.43, "C6–C9": 1.53, "Ni1–N12": 1.93, "C9–N12": 1.49, "Ni1–C13": 2.21, "N12–C13": 1.45, "N12–C17": 1.47, "H16–O21": 1.18}, "bader_charge_e": -0.7, "bader_charges_e": {"Ni1": 0.47, "C2": 0.01, "C6": 0.49, "O8": -0.99, "C9": 0.3, "N12": -0.98, "C13": 0.07, "C17": 0.32, "O21": -1.02}, "work_function_eV": {"clean": 5.33, "with_it": 3.37}, "d_band_centre_of_the_bonded_atoms_when_clean_eV": -1.46, "moment_of_the_cell_μB": {"clean": 41.45, "with_it": 41.98}, "largest_move_of_a_slab_atom_Å": 0.21, "wavenumbers_cm-1": "1387i 52 63 73 89 116 137 145 179 205 221 228 245 271 317 321 340 358 400 462 478 493 517 540 567 803 829 883 901 923 993 1037 1044 1069 1100 1113 1149 1183 1232 1243 1280 1293 1310 1339 1348 1397 1413 1420 1425 1432 1440 1445 2839 2896 2916 2920 2934 2984 2992 3002 3003 3043 3047", "structure_Å": "Ni1 0.00 0.00 1.85; C2 2.72 -2.55 3.56; H3 2.54 -3.18 4.45; H4 3.05 -3.19 2.73; H5 3.52 -1.83 3.79; C6 1.45 -1.81 3.17; H7 0.67 -2.55 2.88; O8 1.70 -0.92 2.07; C9 0.93 -0.91 4.30; H10 1.77 -0.28 4.65; H11 0.54 -1.49 5.15; N12 -0.11 0.02 3.78; C13 -1.42 -0.52 3.46; H14 -2.21 -0.05 4.07; H15 -1.45 -1.61 3.54; H16 -2.15 -0.17 2.22; C17 -0.13 1.34 4.43; H18 -0.41 1.24 5.49; H19 -0.86 1.98 3.91; H20 0.86 1.80 4.35; O21 -2.88 0.00 1.30; Ni(s) 0.86 0.84 -0.08; Ni(s) -0.41 -1.40 -0.05; Ni(s) -1.60 0.80 0.09; Ni(s) 2.04 -1.37 0.21; Ni(s) -2.90 -1.42 0.05; Ni(s) -4.15 0.80 0.10"}}, "run_times": ["a search for a fragment's poses with the learned potential PET-MAD (84 atoms): 771 s on 16 vCPUs (Intel Xeon).", "a search for a step's saddles with the learned potential PET-MAD (85 atoms): 2,214 s on 16 vCPUs (AMD EPYC).", "rev-vdW-DF2 search for a saddle and its ends in our DFT code, with the learned potential PET-MAD choosing the steps, 2 runs (85 atoms): 2,208 to 2,545 s each on 16 vCPUs (Intel Xeon).", "rev-vdW-DF2 relaxation of a slab in our DFT code (64 atoms): 78 s on 16 vCPUs (AMD EPYC).", "rev-vdW-DF2 single point on a slab in our DFT code, with a search for lower electronic states, 3 runs (64 to 85 atoms): 123 to 237 s each on 16 vCPUs (AMD EPYC).", "r²SCAN+rVV10 single point on a slab in our DFT code, with a search for lower electronic states, 2 runs (64 to 85 atoms): 534 to 859 s each on 16 vCPUs (AMD EPYC).", "optB88-vdW single point on a slab in our DFT code, with a search for lower electronic states, 2 runs (64 to 85 atoms): 261 to 463 s each on 16 vCPUs (AMD EPYC, Intel Xeon).", "RPBE single point on a slab in our DFT code, with a search for lower electronic states, 2 runs (64 to 85 atoms): 187 to 228 s each on 16 vCPUs (AMD EPYC, Intel Xeon).", "searches for saddles and their ends with a learned potential, and not DFT (85 atoms): 18 s on one shared H100.", "rev-vdW-DF2 force constants of an adsorbate by finite differences in our DFT code, 4 runs (85 atoms): 808 to 2,010 s each on 16 vCPUs (AMD EPYC, Intel Xeon)."]}